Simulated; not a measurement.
{"step": "SiH3Cl* → SiH3* + Cl*", "covered_by": "Ru*, 16 in the cell, or 16.5 a nm²", "face": "CsCl-type RuSi(110)", "about": "Part of a network of reactions for the thermal atomic layer deposition of RuSi on itself. The slab was cut from the crystal at rev-vdW-DF2's lattice (a = 2.931 Å), and is 6.3 Å thick, with its lowest 50% of atoms held and Ru and Si outermost. In rev-vdW-DF2 it had the lowest surface energy of 8 endings of 5 low-index faces that aren't polar, each in its smallest cell, at chemical potentials midway between those of the film's equilibria with its two neighbouring solids. In rev-vdW-DF2's tests of this slab with Cl, CO and an adatom, a finer k-mesh than the energies' moved an energy of adsorption by up to 0.03 eV (1.5%), a wider cell (where the site was the same) by 0.02 eV (1.1%), and more held layers by 0.04 eV (2.2%), where the percentages are of those energies' mean size. The film is taken to be this form of the crystal, though it may grow in another, or be amorphous.", "method": "Plane-wave PAW DFT in our DFT code. rev-vdW-DF2 made the structures and vibrations, from starts that learned potentials proposed, and r²SCAN+rVV10, optB88-vdW and RPBE are single points on those structures. optB88-vdW is close kin to rev-vdW-DF2, so their agreement shows little. RPBE has no dispersion, so it binds large fragments too weakly, to the slab and to each other. A star marks what is adsorbed. Energies are electronic, with no zero-point energy unless they say so. PET-MAD ran with D3 dispersion. The slab is Ru32Si32, with its lowest 32 atoms held, in a cell of 0.97 nm² by 27.5 Å, with a dipole correction. Its k-mesh is 2×2 shifted for structures and 3×3 for energies, which are extrapolated from a Gaussian smearing of 0.2 eV. Each energy had a search for lower electronic states. rev-vdW-DF2's also tested for a magnet, and the other methods have spin only where it found one. But r²SCAN+rVV10, which favours magnets, was tried with spin on this layer in any case. In a bond or a structure the slab's atoms are marked (s) and the layer's (l), and z is from the slab's highest atom under the layer alone. Atoms count as bonded within 1.22 times the sum of their covalent radii plus 0.1 Å, and hollows of different stacking aren't told apart. Wavenumbers are with the slab held still, so by the reduced mass the stretch of a bond to one of its atoms is too low, by up to about half where that atom is much the lighter. The layer is held still too, so the stretch of a heavy atom's bond to one of its light atoms can be several times too low. The layer serves as the surface. Its atoms stay near their places in the lowest arrangement found in which all touch the slab, and none of the slab's moves by over about 1.8 Å. Each energy is taken against that layer alone. Whatever the equation names is added to the whole layer. Whether such a layer would form, or last at a process's temperature, isn't tested here. Each reactant and product is at its lowest found, in a cell of its own with the whole layer. But SiH3Cl* was sought by landing the free molecule, so a lower form may lie behind a barrier. A path may pass through such a form, and the values still count from the given one.", "the_layer_alone_in_rev-vdW-DF2": {"copies_by_their_bonds": {"Ru to 2 Ru and 2 Si": 8, "Ru to 2 Ru": 8}, "contacts_of_bonding_length_between_copies": {"Ru–Ru": 44}}, "search": "The learned potential PET-MAD began 18 scans and 40 guesses with the bonds half made, and refined the lowest. DFT tried 3 of its lowest paths, and a lower one may exist. Moves between sites are taken to be faster than the step.", "known_errors": ["Against 15 barriers of small molecules on Ru, Rh, Ir and NiAl, derived from measurements (three are those of functionals that match molecular beams, one of them RPBE), the mean absolute error was 0.41 eV (46% of the mean size) in rev-vdW-DF2, 0.50 (55%) in r²SCAN+rVV10, 0.35 (39%) in optB88-vdW and 0.16 (18%) in RPBE. On average rev-vdW-DF2 put the 7 from the gas 0.56 eV (77%) too low, the 5 splittings on the surface 0.29 eV (31%) too low and the 3 recombinations 0.28 eV (22%) too high. In rev-vdW-DF2, 29 differences between them of over 0.2 eV (0.87 on average) were 58% off, and 86% had the right sign. So rev-vdW-DF2 missed our pass mark (0.2 eV and 25%, with differences under 50% off and 85% right in sign). RPBE met it. Trends between faces are barely tested. No measured case had a halogen, a precursor or a large ligand, or was on Mo or a silicide.", "That check is of clean faces. Among spectators only two values were checked, water's binding among O on Ru and CO's barrier to burning among O on Rh (with 0.44 of a layer, against the measured 0.5), and the mean absolute error was 0.18 eV (20% of the mean size) in rev-vdW-DF2, 0.33 (37%) in r²SCAN+rVV10, 0.18 (21%) in optB88-vdW and 0.27 (30%) in RPBE. These are too few for a pass.", "A lower arrangement may exist. A fragment that is no step's reactant has seldom had such a start.", "Of 161 random states and tops on covered faces, a search twice as long from another seed found one lower by over 0.1 eV for 29 (18%), by 1.12 eV at most, and only a higher one for 25. It found one for 1 of the 2 that had none.", "In 14 random cases with no spin in the narrower cells, VASP's r²SCAN+rVV10 gave the saddles' heights over their two ends within 0.008 eV of this program's on average (1.0% of their mean size), and 0.04 eV at worst."], "outcome": "On the lowest proposed path DFT couldn't converge this step's saddle, so the barrier is only an estimate, which may be too high or too low. The top is no stationary point: DFT relaxed it with its reacting coordinates held where PET-MAD's path was highest, and with springs on any other bond within the adsorbate that was about to part. Its distances from the slab were held too, as a first relaxation slid away from that point or was otherwise unsound. ", "top_above_the_free_molecule_eV": {"clean": {"rev-vdW-DF2": -0.89, "r²SCAN+rVV10": -1.03, "optB88-vdW": -0.66, "RPBE": 0.08}}, "top_above_the_products_eV": {"clean": {"rev-vdW-DF2": 0.46, "r²SCAN+rVV10": 0.44, "optB88-vdW": 0.54, "RPBE": 0.54}}, "in_rev-vdW-DF2": {"apart": {"Cl*": "Cl to 2 Ru", "SiH3*": "Si to 2 Ru; H to 1 Ru"}, "at_the_top": {"bonds_to_the_slab_Å": "none, and the nearest contact is 3.47 Å", "own_bonds_Å": {"Si1–H2": 1.49, "Si1–H3": 1.49, "Si1–H4": 1.49, "Si1–Cl5": 2.06}, "bader_charge_e": -0.02, "bader_charges_e": {"Si1": 2.69, "H2": -0.64, "H3": -0.64, "H4": -0.64, "Cl5": -0.78}, "work_function_eV": {"the_layer_alone": 5.37, "with_it": 4.71}, "wavenumbers_cm-1": "47i 21i 21 24 34 64 521 633 634 918 926 929 2183 2197 2198", "structure_Å": "Si1 0.00 0.00 7.38; H2 -1.25 0.76 7.64; H3 1.18 0.77 7.85; H4 -0.05 -1.33 8.03; Cl5 0.18 -0.29 5.34"}}, "notes": ["SiH3Cl* has no energy on this layer, as no state was found in which both stay whole.", "The two faces' tops are bound in unlike ways, so their difference includes a change of path."], "doubts": ["Some of these results are doubtful; see the notes after them."], "notes_on_the_results": {"doubts": ["Cl* moves distant atoms of the slab or the layer by up to 0.45 Å, so its energy may include a change of the face itself.", "Cl* had the program's warning on its electronic state: changed order, unconfirmed state.", "SiH3* has a moment in r²SCAN+rVV10 that differs from rev-vdW-DF2's by over 2 μB, so that energy may include the slab's own magnetism.", "SiH3* had the program's warning on its electronic state: lower energy magnetic state, saddle point, unconfirmed state.", "The top moves distant atoms of the slab or the layer by up to 0.44 Å, so its energy may include a change of the face itself.", "The top has a moment in r²SCAN+rVV10 that differs from rev-vdW-DF2's by over 2 μB, so that energy may include the slab's own magnetism.", "The top had the program's warning on its electronic state: lower energy magnetic state, saddle point, unconfirmed state.", "The layer alone has a moment in r²SCAN+rVV10 that differs from rev-vdW-DF2's by over 2 μB, so that energy may include the slab's own magnetism.", "The layer alone had the program's warning on its electronic state: lower energy magnetic state, saddle point, unconfirmed state."]}, "run_times": ["a search for a fragment's layers with the learned potential PET-MAD (84 atoms): 1,444 s on 16 vCPUs (AMD EPYC).", "anneals by molecular dynamics, and relaxations with a learned potential, and not DFT (80 atoms): 125 s on one shared H100.", "relaxations with a learned potential, and not DFT (80 atoms): 1 s on one shared H100.", "rev-vdW-DF2 relaxation of a slab in our DFT code, 5 runs (80 atoms): 32 to 271 s each on 16 vCPUs (AMD EPYC, Intel Xeon).", "rev-vdW-DF2 single point on a slab in our DFT code, with a search for lower electronic states, 4 runs (80 to 85 atoms): 50 to 408 s each on 16 vCPUs (AMD EPYC, Intel Xeon).", "a search for a fragment's poses with the learned potential PET-MAD (85 atoms): 413 s on 16 vCPUs (Intel Xeon).", "a search for a step's saddles with the learned potential PET-MAD (85 atoms): 2,326 s on 16 vCPUs (Intel Xeon).", "rev-vdW-DF2 search for a saddle and its ends in our DFT code, with the learned potential PET-MAD choosing the steps (85 atoms): 1,378 s on 16 vCPUs (AMD EPYC).", "r²SCAN+rVV10 single point on a slab in our DFT code, with a search for lower electronic states, 4 runs (80 to 85 atoms): 187 to 2,840 s each on 16 vCPUs (AMD EPYC, Intel Xeon).", "optB88-vdW single point on a slab in our DFT code, with a search for lower electronic states, 2 runs (80 to 85 atoms): 60 to 73 s each on 16 vCPUs (AMD EPYC, Intel Xeon).", "RPBE single point on a slab in our DFT code, with a search for lower electronic states, 2 runs (80 to 85 atoms): 35 to 41 s each on 16 vCPUs (AMD EPYC).", "rev-vdW-DF2 relaxation of a held top in our DFT code, with the learned potential PET-MAD choosing the steps (85 atoms): 237 s on 16 vCPUs (Intel Xeon).", "rev-vdW-DF2 force constants of an adsorbate by finite differences in our DFT code (85 atoms): 821 s on 16 vCPUs (Intel Xeon)."]}